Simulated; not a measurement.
{"formula": "C11H10Cu2I2N2S", "space_group": "P-1", "property": "point defect", "of": {"defect": "Cu vacancy", "site": ["Cu", "2i", 0.4302, 0.4095, 0.0804]}, "method": {"name": "r²SCAN+rVV10 supercell at one k-point, searched from several starting structures in PBEsol, corrected for its size, and set against HSE06's band edges", "program": "VASP 6.6.1, with our DFT code for the band edges and the permittivity, and pydefect 0.10.1 for the correction"}, "notes": ["Charges from +3 to −1 were calculated, in a supercell of 112 atoms whose images lie 9.2 Å apart. There, at one mean-value k-point, away from Γ, VASP relaxed twelve defect structures with PBEsol, and then, with r²SCAN+rVV10, the best at each charge that the defect held. A relaxation stops, often at its first step in the second functional, once it is predicted to gain under 4 meV more in the first or 8 meV in the second, and that gain is counted. One that runs out of steps may have up to 50 meV left. The size correction (after Kumagai and Oba) uses a static permittivity of 3.7 to 5.1 by axis. Of two sites it is on the one that is lowest at a charge of +1, by 0.20 eV in PBEsol. Its other charges were started only there, and on another site its levels may differ.", "The remaining notes are on the crystal's structure and ground state.", "r²SCAN binds monovalent Cu in halides too weakly against divalent Cu and the metal, by 0.3 to 0.5 eV for each Cu atom in our tests against measurement. So it makes the real CuCl, CuBr and CuI unstable, and halides with less Cu too stable.", "r²SCAN+rVV10 puts Cu's and Ag's filled d levels too high, so such a compound's gap is typically 0.6 to 1.1 eV too narrow, and can close."], "caution": "Some of these results are doubtful; see the notes after them.", "values": {"host_band_gap_eV": 2.78, "stable_charges": [0, -1], "transition_levels": [{"charges": "0/-1", "above_valence_band_eV": 0.32, "below_conduction_band_eV": 2.46, "kind": "probably a shallow acceptor"}], "formation_energy_with_fermi_level_at_valence_band_top_eV": {"0": 1.6, "-1": 1.92}, "formation_energy_with_fermi_level_in_mid_gap_eV": 0.53, "growth_for_these_energies": {"chemical_potentials_from_elements_at_0_K_eV": {"Cu": 0.0}, "in_equilibrium_with": ["the phases into which the crystal would decompose, in its place", "elemental C", "elemental Cu", "I₂ gas at 1000 K and 1 bar", "solid CH₄ from the Materials Project", "solid NH₄I from the Materials Project"]}, "unpaired_electrons": {"0": 1, "-1": 0}}, "structure": {"cell": {"a": 7.62, "b": 8.358, "c": 11.757, "alpha": 93.45, "beta": 91.34, "gamma": 109.84}, "sites": [["N", "2i", 0.1274, 0.4238, 0.3769], ["N", "2i", 0.2003, 0.22, 0.1219], ["H", "2i", 0.0173, 0.297, 0.0259], ["H", "2i", 0.0209, 0.1927, 0.4487], ["H", "2i", 0.0929, 0.888, 0.2863], ["H", "2i", 0.1167, 0.3822, 0.7706], ["H", "2i", 0.2057, 0.6509, 0.2997], ["H", "2i", 0.2273, 0.1561, 0.7989], ["H", "2i", 0.2631, 0.9471, 0.9321], ["H", "2i", 0.3068, 0.856, 0.6078], ["H", "2i", 0.4131, 0.0735, 0.3179], ["H", "2i", 0.4937, 0.0875, 0.1757], ["Cu", "2i", 0.3916, 0.4476, 0.4122], ["Cu", "2i", 0.4302, 0.4095, 0.0804], ["C", "2i", 0.0155, 0.715, 0.5991], ["C", "2i", 0.0283, 0.2005, 0.0805], ["C", "2i", 0.0704, 0.9719, 0.2251], ["C", "2i", 0.0872, 0.541, 0.3181], ["C", "2i", 0.092, 0.4769, 0.7199], ["C", "2i", 0.1064, 0.0512, 0.8212], ["C", "2i", 0.1275, 0.9344, 0.8945], ["C", "2i", 0.1994, 0.7423, 0.6319], ["C", "2i", 0.2212, 0.1073, 0.1936], ["C", "2i", 0.239, 0.6212, 0.6943], ["C", "2i", 0.4156, 0.1348, 0.2383], ["S", "2i", 0.4671, 0.6352, 0.7374], ["I", "2i", 0.3738, 0.6939, 0.0658], ["I", "2i", 0.3974, 0.2275, 0.563]], "relaxed_in": "r²SCAN+rVV10", "starting_structure": "a measured one from the Crystallography Open Database"}, "ground_state": {"method": "r²SCAN+rVV10", "program": "our DFT code", "energy_above_hull_meV_per_atom": 224, "magnetic_order": "none"}, "notes_on_the_results": {"notes": ["Aligned by the mean electrostatic potential, HSE06's valence-band top lies 0.69 eV below r²SCAN+rVV10's, and its conduction-band bottom 0.33 eV above r²SCAN+rVV10's, whose gap is 1.76 eV with the supercell's settings. These values leave out spin–orbit coupling, which narrows the ground state's gap by 0.04 eV. Unless it is said below, a deep level stays put while those edges move, so its depth changes by that edge's shift.", "At a charge of 0 the hole has a wide orbital made of the band's own states, so that hole's energy is counted from the valence-band top, and moves with it from r²SCAN to HSE06.", "At a charge of 0, with one unpaired electron, its nearest N (at first 2.02 Å away) moves about 0.05 Å outwards, and its nearest S (at first 2.36 Å away) moves about 0.05 Å inwards. At a charge of −1, its nearest N (at first 2.02 Å away) moves about 0.05 Å outwards, and its nearest S (at first 2.36 Å away) moves about 0.05 Å inwards.", "By these energies the crystal can't form from H₂, I₂ and N₂ at 1000 K and 1 bar (−0.71 eV for H, −1.06 eV for I and −1.03 eV for N), so, of the growths that its competing phases allow, the one that needs the least of those gases is taken, whether or not it is the best. These energies put the crystal 224 meV per atom above its competing phases of other formulas, so it is taken as level with them, which narrows the chemical potentials' range or fixes them.", "The following capture's numbers are only for information, and aren't settled, since a carrier has a wide orbital, which so small a cell confines. At a charge of 0 the defect can capture an electron from the conduction-band bottom, which frees 2.46 eV. The atoms then move, by 1.2 amu^½ Å in mass-weighted distance, and give 0.07 eV to phonons, so the emission peaks at 2.39 eV. Of that relaxation, 0.04 eV is the correction for the cell's size, mostly for the ions' polarisation beyond it. The motion and its forces are only those within the cell. They relax too little within the cell for the phonons' energy to be told from noise, but by a classical estimate the band is 0.14 eV wide at half its height at 300 K. As it came, that energy is 54 meV, for a Huang–Rhys factor of 1.2, which is only for information. The two states' parabolas cross 21.8 eV up, which is the classical barrier to capture without light. Any error in HSE06's gap passes into these energies.", "With the Fermi level less than 0.86 eV below the conduction-band bottom its energy is below zero, so it would form until it had pushed the Fermi level back. No growth is in equilibrium with so unstable a crystal. Its own atoms' chemical potentials are on average 0.22 eV higher than those that are used, and one element's may be many times that, which would shift the formation energies, but not the levels.", "The level (0/−1) is probably shallow, since nearly all of its depth is the correction for the cell's size. HSE06 often makes so wide a gap too narrow, by a few tenths of an eV or, in the widest, by over 2 eV, so levels may lie further from one edge or both than is given, and one just inside the true gap may be missed. The edges' error also passes into the formation energies of charged states, and of those with a shallow or localised carrier."], "on_the_method": {"known_error": "This sort of defect wasn't checked systematically, but donors' levels deeper than 0.1 eV were 0.4 eV from measured ones on average, and anion vacancies' 0.6 eV; formation energies were 0.5 eV off for Schottky and Frenkel pairs, nearly all in halides, and a like calculation of neutral oxygen vacancies was 0.8 eV off."}}, "run_times": {"this_property": ["Our DFT code, r²SCAN single point, 2 runs (56 atoms): 11 s (18 k-points) and 24 s (60 k-points) on 16 vCPUs (AMD EPYC).", "Our DFT code, r²SCAN single point with band energies, 3 runs (56 atoms): from 30 s (18 k-points, bands at 64 k-points) to 48 s (32 k-points, bands at 4 k-points) on 16 vCPUs, summing to 1.8 min.", "Our DFT code, HSE06 single point with band energies (56 atoms, 18 k-points, bands at 3 k-points): 7.6 min on 32 vCPUs (Intel Xeon).", "Our DFT code, r²SCAN DFPT Γ-point phonons, permittivity and Born charges with their ground state (56 atoms, 24 k-points, further k-points of its own for the field's response): 13 min on 16 vCPUs (Intel Xeon).", "pydefect, finite-size charge corrections, 13 runs: 2 to 3 s each on 4 vCPUs, summing to 33 s.", "Its runs, timed or not, include those on the perfect crystal, and any on an element, but not those behind its hull of competing phases."]}}